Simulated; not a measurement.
{"formula": "Na2ZnGe", "space_group": "Cmcm", "property": "Seebeck coefficient against doping and temperature", "of": {"carriers": "holes"}, "method": {"name": "Boltzmann equation at a constant relaxation time, on HSE06's bands with spin–orbit coupling, as our own script fitted them to its levels and r²SCAN's", "program": "The DFT code and BoltzTraP2 26.3.1", "known_error": "In our tests on five undoped semimetals at 300 K, it had the wrong sign in two, and missed the measured coefficients by 8 to 79 μV/K, while it gave another, Fe₂VAl, a false gap of about 1 eV. In later tests with the DFT code on ScAs and WSi₂, whose bands overlap by over 1 eV, it had the right signs, and missed their small coefficients by up to 7 μV/K. Our only test on a doped crystal whose bands overlap by over 0.1 eV in r²SCAN was Cu₃SbSe₄, which is really a semiconductor, and there it missed measured coefficients by up to 370 μV/K."}, "notes": ["BoltzTraP2 interpolated the bands from 389 k-points that symmetry leaves distinct, and misses further points near the edges by about 1 meV.", "Each mass is that of one parabolic band with as many holes and the same conductivity or Seebeck coefficient. Those are of the holes alone, and count the undoped crystal's own among them.", "The values without an axis are for grains of all orientations side by side.", "While one sign of carrier conducts, the coefficient depends on how the relaxation time changes with energy, and not on its length. The second set of values has scattering in proportion to the density of states, which in doped crystals missed measurements by more, nearly always falling short, and sometimes had the wrong sign. Among undoped semimetals it had the measured sign in CoSi, NbP, NbAs, TaAs and ScAs, but on r²SCAN's bands not in Fe₂VAl.", "Doping only moves the Fermi level in the static crystal's bands, which is crude at 10²¹ per cm³. Phonon drag and polarons are left out, and whether the crystal can be so doped or so heated isn't calculated."], "caution": "Some of these results are doubtful; see the notes after them.", "values": {"net_doping_per_cm3": [1e+18, 1e+19, 1e+20, 1e+21], "seebeck_coefficient_microvolt_per_K": {"300 K": [-22, -6, 51, 23], "600 K": [-34, -22, 62, 51], "900 K": [-44, -37, 36, 82]}, "seebeck_coefficient_with_scattering_by_density_of_states_microvolt_per_K": {"300 K": [42, 47, 20, 0], "600 K": [32, 35, 36, -6], "900 K": [20, 22, 31, -7]}, "seebeck_coefficient_by_axis_microvolt_per_K": {"a": {"300 K": [68, 70, 48, 23], "600 K": [84, 87, 84, 46], "900 K": [91, 94, 102, 67]}, "b": {"300 K": [-61, -47, 57, 33], "600 K": [-53, -43, 61, 82], "900 K": [-30, -23, 54, 140]}, "c": {"300 K": [-78, -61, 54, 21], "600 K": [-102, -90, 37, 46], "900 K": [-118, -111, -23, 77]}}, "conductivity_over_relaxation_time_1e18_per_ohm_m_s": {"300 K": [3.9, 3.8, 7.2, 40], "600 K": [6.4, 6.4, 7.9, 39], "900 K": [9.8, 9.7, 10, 38]}, "conductivity_over_relaxation_time_by_axis_1e18_per_ohm_m_s": {"a": {"300 K": [4.3, 4.7, 11, 54], "600 K": [6.5, 6.8, 11, 52], "900 K": [9.0, 9.3, 13, 49]}, "b": {"300 K": [1.3, 1.2, 1.9, 16], "600 K": [2.0, 2.0, 2.3, 16], "900 K": [3.0, 3.0, 3.1, 17]}, "c": {"300 K": [6.0, 5.6, 8.5, 51], "600 K": [11, 10, 10, 49], "900 K": [17, 17, 15, 47]}}, "undoped_seebeck_coefficient_microvolt_per_K": {"300 K": -24, "600 K": -35, "900 K": -45}, "undoped_seebeck_coefficient_with_scattering_by_density_of_states_microvolt_per_K": {"300 K": 41, "600 K": 32, "900 K": 20}, "undoped_seebeck_coefficient_by_axis_microvolt_per_K": {"a": {"300 K": 67, "600 K": 84, "900 K": 91}, "b": {"300 K": -62, "600 K": -55, "900 K": -31}, "c": {"300 K": -79, "600 K": -103, "900 K": -119}}, "undoped_conductivity_over_relaxation_time_1e18_per_ohm_m_s": {"300 K": 3.9, "600 K": 6.4, "900 K": 9.8}, "undoped_conductivity_over_relaxation_time_by_axis_1e18_per_ohm_m_s": {"a": {"300 K": 4.2, "600 K": 6.4, "900 K": 9.0}, "b": {"300 K": 1.3, "600 K": 2.0, "900 K": 3.0}, "c": {"300 K": 6.1, "600 K": 11, "900 K": 17}}, "undoped_carriers_of_each_sign_per_cm3": {"300 K": 2.4e+19, "600 K": 4.5e+19, "900 K": 7.7e+19}, "fermi_level_below_the_valence_band_top_eV": {"300 K": [0.07, 0.08, 0.19, 0.58], "600 K": [0.09, 0.1, 0.18, 0.56], "900 K": [0.1, 0.11, 0.17, 0.53]}, "conductivity_mass_in_electron_masses": {"300 K": [0.32, 0.32, 0.39, 0.71], "600 K": [0.38, 0.38, 0.43, 0.72], "900 K": [0.44, 0.44, 0.48, 0.75]}, "seebeck_mass_in_electron_masses": {"300 K": [0.36, 0.36, 0.39, 0.78], "600 K": [0.39, 0.39, 0.42, 0.86], "900 K": [0.44, 0.45, 0.47, 0.96]}, "highest_power_factor_over_relaxation_time_1e10_W_per_m_K2_s": {"300 K": 2.2, "600 K": 10, "900 K": 25}, "doping_at_that_power_factor_per_cm3": {"300 K": 1e+21, "600 K": 1e+21, "900 K": 1e+21}, "seebeck_coefficient_at_that_power_factor_microvolt_per_K": {"300 K": 23, "600 K": 51, "900 K": 82}, "overlap_of_these_bands_eV": 0.1}, "structure": {"cell": {"a": 9.146, "b": 7.387, "c": 5.43}, "sites": [["Na", "8g", 0.1743, 0.3579, 0.25], ["Zn", "4a", 0, 0, 0], ["Ge", "4c", 0, 0.7316, 0.25]], "relaxed_in": "r²SCAN", "starting_structure": "a measured one from the Crystallography Open Database"}, "ground_state": {"method": "r²SCAN", "program": "dft", "energy_above_hull_meV_per_atom": 0, "magnetic_order": "none"}, "notes_on_the_results": {"notes": ["The bands are r²SCAN's, corrected by a fit to HSE06's own levels at 44 k-points. Near the edges the fit misses a point that is left out of it by about 3 meV, on average.", "The bands have an overlap of 0.10 eV, against an overlap of 0.22 eV in r²SCAN with spin–orbit coupling. A narrow gap or an overlap can change much with the method, and these results with it. HSE06 was made self-consistent on a thin k-mesh, which can widen a narrow gap by about 0.05 eV.", "Within 0.3 eV of their top, the valence bands have maxima at the zone-boundary point k = (1, 0, 0) (one valley). Here k is in the reciprocal axes of the conventional cell. Valleys with a barrier of under 15 meV between them count as one.", "If the real crystal has a gap, even HSE06 may leave it too narrow or closed, since the structure was relaxed without one, which can move the bonds that set it.", "The undoped crystal's own electrons and holes change the coefficient by 10 μV/K or more up to 10¹⁹ per cm³ at 300 K, up to 10²⁰ at 600 K and up to 10²⁰ at 900 K, and the second set's often at heavier doping and lower temperature too. Those values, of which some even have their sign reversed, hang on the overlap, and on giving electrons and holes the same relaxation time.", "The undoped values hang on the overlap, and the coefficient above all on the assumption that electrons and holes have the same relaxation time. At 300, 600 and 900 K the two sets disagree even in its sign, so the bands alone don't settle it.", "The highest power factor is sought among the dopings of 10¹⁷ to 10²¹ per cm³ that give the coefficient the carriers' own sign, and leave the Fermi level within 0.5 eV of the overlap. At 300, 600 and 900 K it is still rising at one of those limits. At 300, 600 and 900 K its coefficient is under 100 μV/K in size, so the carriers' own conduction of heat would leave a poor thermoelectric.", "The remaining notes are on the crystal's structure and ground state.", "Learned potentials relaxed some other structures of this formula and put them higher, and DFT didn't calculate them, so one may still be lower."]}, "run_times": {"this_property": ["r²SCAN+SOC single point with band energies, 8 runs (8 atoms, 288 k-points): from 12 s (bands at 8 k-points) to 25 s (bands at 136 k-points) on 16 vCPUs (AMD EPYC), summing to 2.3 min.", "Gaussian-process model of a hybrid's correction to the bands, 3 runs: 1 s each on 4 vCPUs, summing to 3 s.", "HSE06+SOC single point with band energies, 2 runs (8 atoms, 3×3×3 k-mesh, light settings): 55 s (bands at 16 k-points) and 63 s (bands at 20 k-points) on 16 vCPUs (AMD EPYC).", "BoltzTraP2, band interpolation and Boltzmann transport (8 atoms, 6 bands, 389 irreducible k-points): 11 s on 4 vCPUs (Intel Xeon).", "BoltzTraP2, band interpolation and search for valleys (8 atoms, 6 bands, 389 irreducible k-points): 12 s on 4 vCPUs (AMD EPYC).", "Together these used 70 vCPU-minutes."]}}